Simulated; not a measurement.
{"formula": "FrLi2I3", "space_group": "P-4m2", "property": "electric field gradients and quadrupole couplings", "method": {"name": "r²SCAN+rVV10", "program": "dft", "known_error": "In our tests on 74 crystals, 83 quadrupole couplings of various elements lay typically 10% from the measured ones, and within 25% four times in five, though small ones can be far off."}, "notes": ["The gradients are for atoms at rest. Vzz is the tensor's principal value of largest size. A coupling is the size of eQVzz/h, for the isotope's tabulated quadrupole moment Q (Stone, IAEA, INDC(NDS)-0833, 2021). A site's number counts its element's sites in the structure's order.", "Spin–orbit coupling is left out, which can move the gradients at and beside I. In our tests it moved some heavy elements' by next to nothing, and Bi's in Bi₂Se₃ by over half.", "We haven't compared a gradient at Fr with measurement, so the known error doesn't cover it.", "The remaining notes are on the crystal's structure and ground state.", "Nearly all the compounds of Fr from which the hull is built are copies of like elements' compounds, so a missing competing phase is likelier than usual.", "The gap of a halide in r²SCAN+rVV10 is typically 25 to 35% too narrow, by our tests.", "With spin–orbit coupling a gap in r²SCAN+rVV10 is usually too narrow, so it needn't be nearer the real one than the gap without."], "caution": "Some of these results are doubtful; see the notes after them.", "values": {"sites": {"Fr": {"Vzz_1e21_V_per_m2": -5.83, "asymmetry": 0.0}, "Li": {"Vzz_1e21_V_per_m2": 0.018, "asymmetry": 0.68, "isotope": "7Li", "quadrupole_coupling_size_MHz": 0.018, "highest_NQR_line_MHz": 0.01}, "I1": {"Vzz_1e21_V_per_m2": -0.92, "asymmetry": 0.0, "Vzz_axis": "along c", "isotope": "127I", "quadrupole_coupling_size_MHz": 15.4, "highest_NQR_line_MHz": 4.61}, "I2": {"Vzz_1e21_V_per_m2": -11.0, "asymmetry": 0.99, "isotope": "127I", "quadrupole_coupling_size_MHz": 184, "highest_NQR_line_MHz": 48.7}}}, "structure": {"cell": {"a": 4.573, "c": 10.793}, "sites": [["Fr", "1a", 0, 0, 0], ["Li", "2g", 0, 0.5, 0.3586], ["I", "1d", 0, 0, 0.5], ["I", "2f", 0.5, 0.5, 0.2106]], "relaxed_in": "r²SCAN+rVV10", "starting_structure": "a guess, made by putting other elements into another crystal's structure, with its cell estimated from like compounds, by learned potentials and a fit to DFT's volumes"}, "ground_state": {"method": "r²SCAN+rVV10", "program": "dft", "energy_above_hull_meV_per_atom": 9, "magnetic_order": "none"}, "notes_on_the_results": {"notes": ["By Löwdin's projections, I1's p orbital along the axis of Vzz holds 1.90 electrons, and the two across it 1.90 each on average; I2's p orbital along the axis of Vzz holds 1.94 electrons, and the two across it 1.89 each on average. These counts move charge from anions to cations, so they compare only between sites with like neighbours, and to about 0.03 electron. In our tests an imbalance of under 0.2 electron followed the gradient poorly.", "Where the asymmetry is near 1, Vzz's sign and axis say little.", "The remaining notes are on the crystal's structure and ground state.", "The crystal lies 9 meV per atom above another structure of this formula, one built by analogy with a form of CsLi₂I₃, in space group Cmcm."]}, "run_times": {"this_property": ["r²SCAN+rVV10 single point with electric field gradients (6 atoms, 192 k-points): 23 s on 4 vCPUs (Intel Xeon).", "r²SCAN+rVV10 single point (6 atoms, 192 k-points): 27 s on 4 vCPUs (Intel Xeon).", "Together these used 3.3 vCPU-minutes."]}}